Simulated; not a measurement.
{"fragment": "CHCHCHCHCHCH", "formula": "C6H6", "face": "Ni(111)", "about": "Part of a network of reactions for the thermal atomic layer deposition of Ni on itself. The slab was cut from the crystal at rev-vdW-DF2's lattice (a = 3.497 Å), and is 6.1 Å thick, with its lowest 50% of atoms held. It's a magnet in rev-vdW-DF2, with up to 0.7 μB on an atom, and the learned potentials that proposed its structures take no spin. In rev-vdW-DF2's tests of this slab with Cl, CO and an adatom, a finer k-mesh than the energies' moved an energy of adsorption by up to 0.01 eV (0.8%), a wider cell (where the site was the same) by 0.007 eV (0.4%), and more held layers by 0.01 eV (0.6%), where the percentages are of those energies' mean size. r²SCAN+rVV10 makes the clean slab a stronger magnet than rev-vdW-DF2 does (0.81 μB an atom against 0.65), and can stand apart on it: counted from CH₄ and H₂, it puts a C atom 0.48 eV higher, against at most 0.13 on the pure metals without spin.", "method": "Plane-wave PAW DFT. rev-vdW-DF2 made the structures and vibrations, from starts that learned potentials proposed, and r²SCAN+rVV10, optB88-vdW and RPBE are single points on those structures. optB88-vdW is close kin to rev-vdW-DF2, so their agreement shows little, and RPBE has no dispersion, so it binds large fragments too weakly. A star marks what is adsorbed. Each fragment is alone in its cell on a clean face, where a film that grows is crowded and rough. Energies are electronic, with no zero-point energy unless they say so. The slab is Ni64, with its lowest 32 atoms held, in a cell of 0.85 nm² by 22.5 Å, with a dipole correction. Its k-mesh is 2×2 shifted for structures and 3×3 shifted for energies, which are extrapolated from a Gaussian smearing of 0.2 eV. Each energy had a search for lower electronic states. rev-vdW-DF2's also tested for a magnet, and the other methods have spin only where it found one. Free molecules and solids were relaxed in rev-vdW-DF2 too, in cells and meshes of their own, and each method has one cutoff for them and the slab. Atoms count as bonded within 1.22 times the sum of their covalent radii plus 0.1 Å, and hollows of different stacking aren't told apart. Wavenumbers are with the slab held still, so by the reduced mass the stretch of a bond to one of its atoms is too low, by up to about half where that atom is much the lighter.", "search": "The learned potential PET-MAD relaxed 112 starts, which were made by docking it at random sites. It then tried 96 changes to the lowest. Another learned potential relaxed 144 more starts. DFT relaxed 5 of the proposed structures.", "known_errors": ["Against 9 binding energies of H, O and small molecules on Ru, Rh and Ir, derived from measurements, the mean absolute error was 0.33 eV (29% of the mean size) in rev-vdW-DF2, 0.49 (43%) in r²SCAN+rVV10, 0.33 (29%) in optB88-vdW and 0.29 (25%) in RPBE. In rev-vdW-DF2, all of them were too strong. RPBE's error is mostly that of NH₃ and two alkanes, which it binds too weakly or not at all. In rev-vdW-DF2, 7 differences between them of over 0.2 eV (0.61 on average) were 25% off, and 100% had the right sign. So rev-vdW-DF2 missed our pass mark (0.2 eV and 25%, with differences under 50% off and 85% right in sign). Trends between faces are barely tested. No measured case had a halogen, a precursor or a large ligand, or was on Mo or a compound.", "A random 75 early fragments were searched again, about three times as hard and from another seed. In rev-vdW-DF2 that found a state over 0.1 eV lower (3% of a mean formation energy) in 6 of them, by at most 0.8 eV. The larger ones among them had had about 50 to 65 starts on PET-MAD, where later ones have 112."], "first_starts_that_became_something_else_on_PET-MAD": {"C6H6*": 9, "CHCHCHCHCCH* + H*": 5, "cyclo[CH(CHCHCH)CHCH]*": 3, "cyclo[C(CH)CHCHCHCH]* + H*": 1, "others": 5}, "formation_energy_eV": {"reaction": "6 CH4(g) → CHCHCHCHCHCH* + 9 H2(g)", "rev-vdW-DF2": 5.45, "r²SCAN+rVV10": 6.11, "optB88-vdW": 5.63, "RPBE": 7.98, "range": "2.53 eV, 40% of their mean size (0.66 eV without RPBE)", "signs": "agree"}, "in_rev-vdW-DF2": {"bonded": "C to 3 Ni (×2); C to 1 Ni (×4)", "bonds_to_the_slab_Å": {"C1–Ni(s)": [1.89, 2.02, 2.04], "C3–Ni(s)": [2.05], "C5–Ni(s)": [2.06], "C7–Ni(s)": [2.06], "C9–Ni(s)": [2.05], "C11–Ni(s)": [1.89, 2.02, 2.04]}, "own_bonds_Å": {"C1–C3": 1.42, "C3–C5": 1.45, "C5–C7": 1.44, "C7–C9": 1.45, "C9–C11": 1.42}, "bader_charge_e": -0.81, "bader_charges_e": {"C1": -0.35, "C3": -0.08, "C5": -0.09, "C7": -0.09, "C9": -0.07, "C11": -0.36}, "work_function_eV": {"clean": 5.33, "with_it": 4.19}, "d_band_centre_of_the_bonded_atoms_when_clean_eV": -1.46, "moment_of_the_cell_μB": {"clean": 41.45, "with_it": 39.31}, "largest_move_of_a_slab_atom_Å": 0.2, "wavenumbers_cm-1": "124 166 242 293 317 342 364 380 455 464 494 577 680 704 757 800 815 831 833 931 954 1039 1091 1155 1192 1218 1352 1358 1391 1392 2713 2733 2988 2990 3006 3018", "poses_and_their_eV_above_it_on_the_structures_mesh": [["C to 3 Ni (×2); C to 1 Ni (×4)", 0.0], ["C to 3 Ni (×2); C to 1 Ni (×3); C to 2 Ni", 0.19], ["C to 2 Ni; C to 1 Ni (×4); C to 3 Ni", 0.26], ["C to 3 Ni; C to 1 Ni (×4); C to 2 Ni", 0.28], ["C to 3 Ni (×2); C to 1 Ni (×4); H to 1 Ni", 0.34]], "structure_Å": "C1 0.00 0.00 1.45; H2 0.05 0.99 1.98; C3 -0.84 -0.97 2.06; H4 -1.62 -0.63 2.76; C5 -0.62 -2.40 2.03; H6 -1.46 -2.99 2.43; C7 0.63 -3.12 2.03; H8 0.55 -4.14 2.43; C9 1.98 -2.59 2.06; H10 2.67 -3.08 2.76; C11 2.39 -1.38 1.44; H12 3.23 -0.84 1.96; Ni(s) -1.33 -0.68 0.09; Ni(s) -0.08 1.48 0.04; Ni(s) 1.24 -0.60 0.16; Ni(s) -0.10 -2.91 0.11; Ni(s) 2.45 -2.88 0.09; Ni(s) 3.70 -0.69 0.04"}, "run_times": ["a search for a fragment's poses with the learned potential PET-MAD (76 atoms): 941 s on 16 vCPUs (Intel Xeon).", "relaxations with a learned potential, and not DFT (76 atoms): 23 s on one shared H100.", "rev-vdW-DF2 relaxation of a slab, 6 runs (64 to 76 atoms): 78 to 489 s each on 16 vCPUs (AMD EPYC, Intel Xeon).", "rev-vdW-DF2 single point on a slab, with a search for lower electronic states, 3 runs (64 to 76 atoms): 145 to 200 s each on 16 vCPUs (AMD EPYC, Intel Xeon).", "r²SCAN+rVV10 single point on a slab, with a search for lower electronic states, 2 runs (64 to 76 atoms): 550 to 625 s each on 16 vCPUs (Intel Xeon).", "optB88-vdW single point on a slab, with a search for lower electronic states, 2 runs (64 to 76 atoms): 158 to 328 s each on 16 vCPUs (AMD EPYC, Intel Xeon).", "RPBE single point on a slab, with a search for lower electronic states, 2 runs (64 to 76 atoms): 109 to 316 s each on 16 vCPUs (AMD EPYC, Intel Xeon).", "rev-vdW-DF2 force constants of an adsorbate by finite differences in the DFT code, 2 runs (76 atoms): 691 to 759 s each on 16 vCPUs (AMD EPYC)."]}